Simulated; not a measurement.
{"material": "amorphous SiO₂/largely crystalline HfO₂ with an oxide layer of 75% Lu and 25% Ga", "family": "dipole layers between amorphous silica and largely crystalline hafnia", "design": {"dopant": "Ga", "codopant": "Lu", "share": 75}, "added_cations_1e14_per_cm2": {"Ga": 1.81, "Lu": 5.44}, "method": "Learned potentials made this structure. NEP89 quenched the two films, and PET-MAD relaxed them, and then, with every mass set to 25 u, melted the middle of the stack at 5000 K, held it at 3200 K for 4.5 ps, cooled it to 1400 K in 9 ps and then to 100 K, and relaxed it. r²SCAN at 500 eV (PAW, Γ point, dipole correction) then relaxed it for up to 12 steps, towards 0.12 eV/Å. Atoms tagged 0 stayed where the potentials put them, and those tagged 2 moved as one body. The undoped stacks' and crystalline oxides' values were calculated beforehand in the DFT code, with the same PAW files. A threshold shift is the vacuum step of a blank, which is the same stack with a layer of HfO₂, less this stack's.", "check_against_measurements": "This method missed its check: for six elements, differences between mean shifts were 0.32 V off, where 0.25 was allowed and predicting no change gives 0.44. That supports a large change's direction, and not its size. The other quantities are unchecked. No measured shift was compared for Ga. No measured shift was compared for Lu.", "limits": "There is no silicon channel, gate metal or fixed charge, and the layer was put at the interface by hand. The potentials have no explicit long-range electrostatics. PET-MAD's energies favour large dipoles more than r²SCAN's do, so it probably exaggerates differences between layers. The slab's free faces can set its gap. The melt's height is fixed by an assumed volume for each oxide, which the added thickness mostly repeats.", "note": "This is one small glass. Its step scatters from glass to glass by 0.6 to 1.2 V, depending on the layer, so only the mean of many is a prediction. A state's shares are as the DFT code divides it among the atoms, and another division would give other shares.", "zero_of_the_shifts": "The blank only adds HfO₂ to HfO₂, which should shift nothing, yet its vacuum step lies 0.26 ± 0.05 V from that of the stack with no layer, for an unknown cause. So the zero of these shifts is unsure by about that much, and those from the blank were mostly more negative than the measured ones. This layer's mean shift is negative from the blank and positive from the stack with no layer, so the calculation doesn't show which way it moves a threshold.", "threshold_shift_of_all_cells_V": {"mean": -0.138, "standard_error": 0.07, "cells": 128, "mean_from_the_stack_with_no_layer": 0.127}, "r2SCAN": {"vacuum_step_hafnia_less_silica_eV": -2.176, "slab_gap_eV": 4.007, "highest_filled_state_shares": {"O": 0.92, "Si": 0.02, "Hf": 0.0, "Ga": 0.0, "Lu": 0.05}, "lowest_empty_state_shares": {"O": 0.4, "Si": 0.0, "Hf": 0.6, "Ga": 0.0, "Lu": 0.0}, "threshold_shift_V": -0.21, "largest_force_left_eV_per_angstrom": 0.071, "dopants": {"Ga": {"effective_coordination_number": 4.32, "oxygen_bond_angstrom": 1.885, "share_of_its_oxygens_on_Si": 0.22, "share_of_its_oxygens_on_Hf": 0.67}, "Lu": {"effective_coordination_number": 4.98, "oxygen_bond_angstrom": 2.188, "share_of_its_oxygens_on_Si": 0.48, "share_of_its_oxygens_on_Hf": 0.59}}, "Si_O_Si_bridges": 41, "oxygens_on_one_Si": 14, "O_O_bonds": 0}, "structure_from_the_learned_potentials": {"cell_angstrom": [10.5, 10.5, 29.0], "elements": "O Si Si Si O O O Si O O O Si Si O Si O Si Si Si O Si O O Si O O O Si Si O O O O O Si O O Si O O Si O O O O Si O O Si O O O O Si O Si O O O Si Si O O Si O O O O O O O O Hf O O Hf O O O O Hf O O Hf Hf O Hf O O O Hf O Hf O O O O O Hf O Hf O O O Hf O O Hf O O Hf Hf O O Hf O O O O Hf Hf O O O O Hf O Hf O O Hf O O O Hf O O O Hf O Hf O O Hf Ga Ga O O Lu Lu Lu O O O O O Lu O O Lu O Lu O O", "tags": "11100011111001000110111001011001110001011000001100101011000001110010000121212211121221122211111221212111221211112122221122111122221211222222112111111111111111111111", "positions_angstrom": [[3.436, 2.841, 14.364], [4.648, 2.388, 10.987], [6.584, 7.112, 9.353], [1.159, 3.825, 6.16], [6.919, 7.622, 6.176], [6.469, 1.469, 6.397], [10.401, 4.265, 10.167], [10.139, 4.251, 11.785], [10.341, 2.725, 12.31], [7.128, 10.017, 10.985], [5.839, 3.201, 15.246], [8.874, 3.632, 6.486], [10.361, 4.846, 8.661], [4.059, 3.837, 17.732], [3.841, 4.795, 5.964], [1.033, 4.197, 7.747], [7.846, 0.888, 7.075], [7.257, 0.936, 10.195], [3.406, 10.384, 10.333], [4.77, 3.497, 5.565], [7.654, 6.019, 11.782], [10.27, 0.582, 10.684], [9.127, 10.215, 17.719], [8.081, 8.376, 7.06], [1.217, 0.791, 8.397], [4.251, 6.842, 17.942], [1.856, 8.238, 7.578], [7.235, 3.584, 16.042], [0.697, 10.338, 9.63], [8.982, 2.022, 6.779], [10.392, 9.069, 9.03], [6.379, 5.904, 12.776], [0.941, 8.063, 13.264], [5.723, 7.855, 10.501], [2.26, 1.358, 7.294], [3.602, 4.779, 7.563], [3.718, 9.927, 8.788], [5.888, 9.102, 11.493], [2.317, 4.683, 5.372], [8.637, 4.75, 12.071], [4.929, 2.306, 14.142], [7.567, 8.204, 8.619], [1.594, 2.268, 6.146], [10.159, 4.002, 5.534], [4.715, 6.122, 5.642], [6.066, 3.047, 6.448], [4.246, 3.747, 10.129], [3.324, 1.463, 10.742], [0.318, 7.854, 8.053], [0.245, 6.421, 8.827], [1.925, 9.777, 10.544], [8.157, 9.908, 6.519], [8.434, 7.424, 11.953], [4.162, 3.597, 8.506], [0.652, 5.096, 12.734], [2.504, 8.235, 13.692], [7.372, 3.883, 5.924], [3.384, 2.216, 8.107], [7.768, 0.681, 8.66], [3.17, 9.232, 7.411], [5.41, 7.195, 6.652], [5.833, 1.672, 10.142], [7.296, 5.906, 10.154], [9.578, 1.359, 11.925], [5.585, 6.609, 8.167], [2.811, 0.039, 6.518], [5.171, 2.537, 12.523], [9.612, 7.793, 6.932], [8.996, 4.578, 7.808], [4.389, 8.449, 6.72], [5.712, 3.369, 8.02], [9.511, 0.407, 13.24], [4.008, 10.462, 23.2], [5.414, 0.803, 14.664], [5.481, 10.463, 21.815], [2.959, 10.407, 19.535], [2.716, 8.72, 23.572], [8.001, 6.961, 21.62], [9.3, 8.689, 19.715], [6.805, 8.685, 19.848], [2.919, 3.451, 19.504], [8.004, 3.462, 21.622], [6.927, 1.703, 19.964], [4.008, 3.463, 23.202], [6.593, 5.215, 22.106], [4.167, 8.706, 19.778], [0.428, 5.413, 18.044], [5.476, 6.964, 21.812], [10.409, 1.712, 23.623], [10.409, 8.714, 23.625], [0.736, 6.177, 14.357], [8.185, 1.81, 11.195], [8.028, 3.378, 19.513], [6.754, 3.504, 17.747], [1.345, 3.471, 18.099], [2.755, 10.464, 21.614], [5.156, 8.711, 23.628], [1.59, 8.706, 19.954], [9.26, 3.462, 23.203], [4.074, 1.659, 19.392], [1.342, 5.217, 22.101], [1.615, 1.773, 20.009], [1.494, 7.102, 18.02], [4.114, 5.187, 19.902], [1.346, 1.715, 22.099], [0.224, 6.966, 21.81], [6.822, 5.175, 19.937], [6.596, 1.713, 22.108], [3.637, 7.83, 12.649], [0.798, 5.007, 16.047], [2.249, 10.392, 16.221], [8.206, 6.973, 19.47], [5.48, 3.464, 21.815], [6.793, 6.944, 17.993], [1.345, 8.715, 22.098], [0.23, 10.464, 21.809], [10.407, 5.214, 23.625], [5.154, 5.214, 23.628], [3.706, 9.713, 17.56], [2.909, 7.015, 19.526], [9.258, 6.963, 23.202], [8.007, 10.457, 21.622], [1.363, 0.049, 18.253], [6.124, 8.746, 13.072], [0.763, 1.563, 16.242], [7.951, 10.423, 19.344], [2.753, 3.465, 21.618], [9.263, 10.461, 23.201], [7.967, 5.215, 23.576], [7.969, 1.715, 23.577], [0.166, 8.797, 18.17], [2.713, 5.219, 23.572], [3.32, 1.545, 16.649], [2.793, 9.617, 14.487], [6.594, 8.713, 22.105], [2.749, 6.972, 21.616], [0.228, 3.465, 21.81], [2.717, 1.716, 23.571], [4.005, 6.965, 23.2], [5.157, 1.713, 23.628], [5.389, 8.616, 18.101], [9.35, 1.958, 19.049], [7.967, 8.712, 23.578], [5.393, 5.249, 18.39], [0.526, 1.755, 18.35], [6.271, 9.693, 14.689], [1.574, 5.28, 19.87], [9.279, 5.028, 19.196], [5.021, 6.945, 13.876], [2.214, 3.209, 15.99], [5.169, 1.737, 17.568], [2.645, 6.892, 14.721], [8.3, 2.407, 15.898], [5.784, 8.188, 15.745], [9.482, 6.989, 14.641], [9.447, 7.066, 17.692], [9.376, 0.569, 15.675], [6.402, 10.424, 17.934], [4.53, 9.935, 11.37], [9.368, 8.679, 13.242], [8.086, 9.382, 15.007], [7.938, 7.21, 16.04], [7.483, 5.152, 15.888], [0.497, 9.306, 16.177]]}, "structure_after_r2SCAN": {"cell_angstrom": [10.5, 10.5, 29.0], "elements": "O Si Si Si O O O Si O O O Si Si O Si O Si Si Si O Si O O Si O O O Si Si O O O O O Si O O Si O O Si O O O O Si O O Si O O O O Si O Si O O O Si Si O O Si O O O O O O O O Hf O O Hf O O O O Hf O O Hf Hf O Hf O O O Hf O Hf O O O O O Hf O Hf O O O Hf O O Hf O O Hf Hf O O Hf O O O O Hf Hf O O O O Hf O Hf O O Hf O O O Hf O O O Hf O Hf O O Hf Ga Ga O O Lu Lu Lu O O O O O Lu O O Lu O Lu O O", "tags": "11100011111001000110111001011001110001011000001100101011000001110010000121212211121221122211111221212111221211112122221122111122221211222222112111111111111111111111", "positions_angstrom": [[3.148, 2.719, 13.957], [4.578, 2.354, 10.884], [6.581, 7.1, 9.321], [1.159, 3.825, 6.16], [6.919, 7.622, 6.176], [6.469, 1.469, 6.397], [10.357, 4.214, 10.137], [10.078, 4.238, 11.733], [10.245, 2.722, 12.3], [7.087, 10.041, 10.98], [5.459, 3.17, 15.014], [8.874, 3.632, 6.486], [10.361, 4.846, 8.661], [3.712, 3.704, 17.301], [3.841, 4.795, 5.964], [1.033, 4.197, 7.747], [7.846, 0.888, 7.075], [7.182, 0.949, 10.143], [3.342, 10.404, 10.3], [4.77, 3.497, 5.565], [7.531, 5.957, 11.687], [10.194, 0.621, 10.614], [8.807, 10.1, 17.338], [8.081, 8.376, 7.06], [1.217, 0.791, 8.397], [3.888, 6.696, 17.506], [1.856, 8.238, 7.578], [6.916, 3.511, 15.696], [0.662, 10.356, 9.611], [8.982, 2.022, 6.779], [10.392, 9.069, 9.03], [6.253, 5.84, 12.672], [0.705, 8.047, 12.86], [5.66, 7.875, 10.398], [2.26, 1.358, 7.294], [3.602, 4.779, 7.563], [3.718, 9.927, 8.788], [5.813, 9.116, 11.375], [2.317, 4.683, 5.372], [8.594, 4.774, 12.047], [4.656, 2.216, 13.915], [7.567, 8.204, 8.619], [1.594, 2.268, 6.146], [10.159, 4.002, 5.534], [4.715, 6.122, 5.642], [6.066, 3.047, 6.448], [4.223, 3.761, 10.121], [3.223, 1.483, 10.689], [0.318, 7.854, 8.053], [0.245, 6.421, 8.827], [1.872, 9.797, 10.547], [8.157, 9.908, 6.519], [8.204, 7.42, 11.739], [4.162, 3.597, 8.506], [0.654, 5.074, 12.605], [2.268, 8.272, 13.231], [7.372, 3.883, 5.924], [3.384, 2.216, 8.107], [7.768, 0.681, 8.66], [3.17, 9.232, 7.411], [5.41, 7.195, 6.652], [5.731, 1.612, 10.02], [7.187, 5.809, 10.076], [9.469, 1.395, 11.826], [5.585, 6.609, 8.167], [2.811, 0.039, 6.518], [5.164, 2.438, 12.392], [9.612, 7.793, 6.932], [8.996, 4.578, 7.808], [4.389, 8.449, 6.72], [5.712, 3.369, 8.02], [9.321, 0.405, 13.098], [3.619, 10.318, 22.734], [5.12, 0.754, 14.594], [5.092, 10.319, 21.35], [2.607, 10.278, 19.073], [2.327, 8.576, 23.107], [7.612, 6.817, 21.155], [8.922, 8.537, 19.289], [6.419, 8.547, 19.394], [2.573, 3.291, 19.042], [7.615, 3.318, 21.156], [6.566, 1.559, 19.507], [3.619, 3.318, 22.737], [6.203, 5.071, 21.641], [3.782, 8.573, 19.329], [0.07, 5.28, 17.646], [5.086, 6.82, 21.347], [10.02, 1.568, 23.158], [10.02, 8.57, 23.16], [0.56, 6.258, 14.132], [8.088, 1.875, 11.113], [7.674, 3.243, 19.076], [6.425, 3.416, 17.352], [0.993, 3.338, 17.662], [2.366, 10.319, 21.149], [4.767, 8.567, 23.162], [1.206, 8.572, 19.498], [8.871, 3.318, 22.738], [3.713, 1.513, 18.924], [0.953, 5.073, 21.635], [1.246, 1.634, 19.555], [1.138, 6.966, 17.578], [3.734, 5.049, 19.474], [0.956, 1.57, 21.634], [-0.165, 6.822, 21.344], [6.443, 5.038, 19.507], [6.206, 1.568, 21.642], [3.394, 7.788, 12.214], [0.552, 4.947, 15.676], [1.905, 10.271, 15.776], [7.838, 6.824, 19.025], [5.091, 3.32, 21.35], [6.436, 6.787, 17.558], [0.956, 8.571, 21.633], [-0.16, 10.32, 21.344], [10.018, 5.07, 23.16], [4.765, 5.07, 23.163], [3.333, 9.565, 17.094], [2.543, 6.886, 19.071], [8.869, 6.819, 22.737], [7.617, 10.312, 21.157], [1.004, -0.083, 17.813], [5.907, 8.67, 12.933], [0.395, 1.443, 15.826], [7.564, 10.275, 18.901], [2.364, 3.321, 21.153], [8.874, 10.316, 22.736], [7.578, 5.071, 23.111], [7.58, 1.571, 23.112], [-0.188, 8.664, 17.755], [2.324, 5.075, 23.106], [2.907, 1.446, 16.261], [2.515, 9.687, 13.982], [6.205, 8.569, 21.64], [2.36, 6.828, 21.151], [-0.161, 3.321, 21.345], [2.328, 1.572, 23.106], [3.616, 6.821, 22.735], [4.768, 1.568, 23.163], [5.026, 8.47, 17.645], [9.006, 1.876, 18.579], [7.578, 8.568, 23.113], [5.018, 5.113, 17.975], [0.182, 1.623, 17.902], [5.972, 9.636, 14.519], [1.195, 5.146, 19.424], [8.904, 4.902, 18.776], [4.714, 6.902, 13.534], [1.82, 3.085, 15.519], [4.82, 1.604, 17.056], [2.454, 7.023, 14.386], [7.939, 2.314, 15.502], [5.434, 8.094, 15.464], [9.256, 6.97, 14.319], [9.1, 6.932, 17.273], [9.015, 0.511, 15.332], [6.047, 10.278, 17.465], [4.492, 10.004, 11.325], [9.154, 8.679, 12.986], [7.78, 9.293, 14.741], [7.629, 7.09, 15.627], [7.265, 5.036, 15.479], [0.191, 9.138, 15.744]]}, "run_times": ["melt and quench of 2 cells with the learned potential PET-MAD, 64 runs (164 atoms): 2,304 to 6,166 s each on 4 vCPUs (AMD EPYC, Intel Xeon).", "r²SCAN relaxation, 128 runs (164 atoms): 111 to 1,505 s each on 16 vCPUs (AMD EPYC, Intel Xeon).", "HSE06 single point, 4 runs (164 atoms): 470 to 1,416 s each on 16 vCPUs (AMD EPYC, Intel Xeon)."]}